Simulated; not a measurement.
{"step": "SiHF* → SiH* + F*", "face": "NbSi₂(10-12)", "about": "Part of a network of reactions for the thermal atomic layer deposition of NbSi2 on itself. The slab was cut from the crystal at rev-vdW-DF2's lattice (a = 4.810, c = 6.607 Å), and is 7.6 Å thick, with its lowest 52% of atoms held and Si outermost. In rev-vdW-DF2 it had the lowest surface energy, by only 1 to 3%, of 24 endings of 6 low-index faces that aren't polar, each in its smallest cell, at chemical potentials midway between those of the film's equilibria with its two neighbouring solids. In rev-vdW-DF2's tests of this slab with Cl, CO and an adatom, a finer k-mesh than the energies' moved an energy of adsorption by up to 0.006 eV (0.5%), a wider cell (where the site was the same) by 0.01 eV (1.0%), and more held layers by 0.03 eV (2.5%), where the percentages are of those energies' mean size.", "method": "Plane-wave PAW DFT in our DFT code. rev-vdW-DF2 made the structures and vibrations, from starts that learned potentials proposed, and r²SCAN+rVV10, optB88-vdW and RPBE are single points on those structures. optB88-vdW is close kin to rev-vdW-DF2, so their agreement shows little, and RPBE has no dispersion, so it binds large fragments too weakly. A star marks what is adsorbed. Each fragment is alone in its cell on a clean face, where a film that grows is crowded and rough. Energies are electronic, with no zero-point energy unless they say so. The slab is Nb27Si60, with its lowest 45 atoms held, in a cell of 1.53 nm² by 22.5 Å, with a dipole correction. Its k-mesh is 2×2 shifted for structures and 3×3 shifted for energies, which are extrapolated from a Gaussian smearing of 0.2 eV. Each energy had a search for lower electronic states. rev-vdW-DF2's also tested for a magnet, and the other methods have spin only where it found one. Wavenumbers are with the slab held still, so by the reduced mass the stretch of a bond to one of its atoms is too low, by up to about half where that atom is much the lighter. Reactants and products are each at their lowest found, and apart, from runs that aren't among those timed here. Atoms count as bonded within 1.22 times the sum of their covalent radii plus 0.1 Å, and hollows of different stacking aren't told apart.", "search": "The learned potential PET-MAD began 18 scans and 40 guesses with the bonds half made, and refined the lowest, which it also tried at 24 other places. Another learned potential climbed from 32 copies of the lowest tops. DFT tried 3 of the lowest paths, and a lower one may exist. Moves between sites and conformers are taken to be faster than the step. One calculator jumped between all these structures, which is the likely cause of any warning on its trajectory's energy.", "known_errors": ["Against 15 barriers of small molecules on Ru, Rh, Ir and NiAl, derived from measurements (three are those of functionals that match molecular beams, one of them RPBE), the mean absolute error was 0.41 eV (46% of the mean size) in rev-vdW-DF2, 0.50 (55%) in r²SCAN+rVV10, 0.35 (39%) in optB88-vdW and 0.16 (18%) in RPBE. On average rev-vdW-DF2 put the 7 from the gas 0.56 eV (77%) too low, the 5 splittings on the surface 0.29 eV (31%) too low and the 3 recombinations 0.28 eV (22%) too high. In rev-vdW-DF2, 29 differences between them of over 0.2 eV (0.87 on average) were 58% off, and 86% had the right sign. So rev-vdW-DF2 missed our pass mark (0.2 eV and 25%, with differences under 50% off and 85% right in sign). RPBE met it. Trends between faces are barely tested. No measured case had a halogen, a precursor or a large ligand, or was on Mo or a silicide.", "A random 162 steps were searched again on PET-MAD alone, about three times as hard and from another seed. In rev-vdW-DF2 its top was over 0.1 eV lower (about 14% of a typical barrier) in 24, and that much higher in 11. Only 10 of the lower ones were converged saddles that lead to the products, and those were at most 0.5 eV lower.", "As a test of the program alone, VASP made r²SCAN+rVV10 single points on the same structures for 1099 steps of smaller fragments without spin. Its barriers differed from our DFT code's by a mean 0.004 eV (0.6% of their mean size), and by at most 0.03."], "outcome": "The top is a saddle that was converged on DFT's forces, with a negative curvature along its mode. DFT relaxations from its two sides gave the structures before and after it. Those could stop at 0.05 eV/Å, so either may be a shelf and no true minimum.", "top_above_the_reactants_eV": {"rev-vdW-DF2": 0.69, "r²SCAN+rVV10": 0.76, "optB88-vdW": 0.67, "RPBE": 0.72, "range": "0.09 eV, 13% of their mean size (0.09 eV without RPBE)"}, "reaction_energy_eV": {"rev-vdW-DF2": -0.08, "r²SCAN+rVV10": -0.18, "optB88-vdW": -0.02, "RPBE": -0.08, "range": "0.16 eV, of values near zero (0.16 eV without RPBE)", "signs": "too near zero to tell"}, "rates": {"about": "By transition-state theory, at kT/h over the highest in free energy of the top and the two sides, with no tunnelling, diffusion or count of equivalent paths. Where two fragments meet, a constant is per site, and is to be multiplied by both coverages. The adsorbate's atoms vibrate harmonically on a rigid slab, with imaginary modes and those under 50 cm⁻¹ raised to that, which understates the entropy of what is loosely bound.", "°C": [200, 300, 400], "forward": {"rev-vdW-DF2_zero_point_change_to_the_top_eV": -0.03, "rev-vdW-DF2_prefactor_over_the_top_at_300_°C_per_s": "3.8e+12", "log10_rate_constant_per_s": {"rev-vdW-DF2": [5.5, 6.8, 7.7], "r²SCAN+rVV10": [4.8, 6.2, 7.2], "optB88-vdW": [5.7, 6.9, 7.8], "RPBE": [5.2, 6.5, 7.4], "range": [0.9, 0.7, 0.6], "range_without_RPBE": [0.9, 0.7, 0.6]}}, "backward": {"rev-vdW-DF2_zero_point_change_to_the_top_eV": -0.01, "rev-vdW-DF2_prefactor_over_the_top_at_300_°C_per_s": "6.1e+12", "log10_rate_constant_per_s": {"rev-vdW-DF2": [4.7, 6.1, 7.2], "r²SCAN+rVV10": [2.9, 4.7, 5.9], "optB88-vdW": [5.5, 6.8, 7.7], "RPBE": [4.4, 5.9, 6.9], "range": [2.6, 2.1, 1.8], "range_without_RPBE": [2.6, 2.1, 1.8]}}}, "in_rev-vdW-DF2": {"apart": {"SiHF*": "Si to 2 Nb and 1 Si; H to 1 Nb", "F*": "F to 1 Nb and 1 Si", "SiH*": "Si to 2 Nb and 2 Si"}, "along_the_path": {"before": {"eV_against_the_top_on_the_structures_mesh": -0.2, "parting_F1–Si2_Å": 1.74, "bonded": "F to 1 Nb; Si to 2 Nb and 2 Si"}, "top": {"eV_against_the_top_on_the_structures_mesh": 0.0, "parting_F1–Si2_Å": 2.25, "bonded": "F to 1 Nb; Si to 2 Nb and 2 Si"}, "after": {"eV_against_the_top_on_the_structures_mesh": -0.22, "parting_F1–Si2_Å": 3.29, "bonded": "F to 2 Nb; Si to 2 Nb and 2 Si"}}, "at_the_top": {"bonds_to_the_slab_Å": {"F1–Nb(s)": [2.08], "Si2–Si(s)": [2.51, 2.56], "Si2–Nb(s)": [2.59, 2.64]}, "own_bonds_Å": {"F1–Si2": 2.25, "Si2–H3": 1.49}, "bader_charge_e": -0.65, "bader_charges_e": {"F1": -0.75, "Si2": 0.7, "H3": -0.6}, "work_function_eV": {"clean": 4.98, "with_it": 4.96}, "d_band_centre_of_the_bonded_atoms_when_clean_eV": 0.6, "largest_move_of_a_slab_atom_Å": 1.02, "wavenumbers_cm-1": "144i 132 173 224 298 391 503 636 2133", "structure_Å": "F1 0.00 0.00 0.82; Si2 -0.78 2.08 0.48; H3 -0.91 2.21 1.96; Nb(s) 0.69 0.53 -1.07; Nb(s) -2.38 1.67 -1.52; Si(s) -1.42 4.23 -0.65; Si(s) 1.46 3.00 -0.37"}}, "notes_on_the_results": {"doubts": ["SiHF* moves an atom of the slab by 1.15 Å, so it doesn't simply lie on the face as that was cut.", "The top moves an atom of the slab by 1.02 Å, so it doesn't simply lie on the face as that was cut."]}, "run_times": ["a search for a fragment's poses with the learned potential PET-MAD (90 atoms): 134 s on 16 vCPUs (AMD EPYC).", "a search for a step's saddles with the learned potential PET-MAD (90 atoms): 1,198 s on 16 vCPUs (AMD EPYC).", "rev-vdW-DF2 search for a saddle and its ends in our DFT code, with the learned potential PET-MAD choosing the steps, 2 runs (90 atoms): 379 to 394 s each on 16 vCPUs (AMD EPYC).", "rev-vdW-DF2 relaxation of a slab in our DFT code (87 atoms): 33 s on 16 vCPUs (AMD EPYC).", "rev-vdW-DF2 single point on a slab in our DFT code, with a search for lower electronic states, 3 runs (87 to 90 atoms): 16 to 177 s each on 16 vCPUs (AMD EPYC).", "r²SCAN+rVV10 single point on a slab in our DFT code, with a search for lower electronic states, 2 runs (87 to 90 atoms): 121 to 126 s each on 16 vCPUs (AMD EPYC).", "optB88-vdW single point on a slab in our DFT code, with a search for lower electronic states, 2 runs (87 to 90 atoms): 34 to 36 s each on 16 vCPUs (AMD EPYC).", "RPBE single point on a slab in our DFT code, with a search for lower electronic states, 2 runs (87 to 90 atoms): 31 s each on 16 vCPUs (AMD EPYC).", "searches for saddles and their ends with a learned potential, and not DFT (90 atoms): 8 s on one shared H100.", "rev-vdW-DF2 force constants of an adsorbate by finite differences in our DFT code (90 atoms): 194 s on 16 vCPUs (AMD EPYC)."]}